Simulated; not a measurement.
{"formula": "LiSr2NH2", "space_group": "Pnma", "property": "Bader charges", "method": {"name": "r²SCAN, with Bader's analysis of the density", "program": "our DFT code", "known_error": "In our tests on over 100 crystals, our DFT code's and VASP's mean charges of an element differed by 0.01 e in the median, and by about 0.3 e at most, in perchlorates, where our DFT code's match a calculation with all the electrons."}, "notes": ["Sites are numbered by element in the order of the structure's list, and are given only where an element's atoms differ by 0.05 e or more.", "A Bader charge is not an oxidation state: in a salt it's usually smaller, and in an alloy it also counts how the atoms share the space.", "Our own script averages the atoms' charges, and gives any maximum of the density on a bond between two like atoms of a non-metal or metalloid to those atoms.", "The remaining notes are on the crystal's structure and ground state.", "The gap in r²SCAN is typically 20 to 30% too narrow, by our tests."], "values": {"mean_charges_e": {"Li": 0.86, "Sr": 1.42, "N": -2.07, "H": -0.81}, "charges_of_unlike_sites_e": {"H1": -0.78, "H2": -0.85}, "mean_basin_volumes_Å3": {"Li": 4.3, "Sr": 19.8, "N": 23.8, "H": 16.4}}, "structure": {"cell": {"a": 7.23, "b": 3.797, "c": 14.646}, "sites": [["Li", "4c", 0.1199, 0.25, 0.2264], ["Sr", "4c", 0.1181, 0.25, 0.916], ["Sr", "4c", 0.1403, 0.25, 0.6043], ["N", "4c", 0.1278, 0.25, 0.0951], ["H", "4c", 0.1149, 0.25, 0.4308], ["H", "4c", 0.3575, 0.25, 0.7722]], "relaxed_in": "r²SCAN", "starting_structure": "a calculated one from the Materials Project"}, "ground_state": {"method": "r²SCAN", "program": "our DFT code", "energy_above_hull_meV_per_atom": 46, "magnetic_order": "none"}, "run_times": {"this_property": ["Our DFT code, r²SCAN single point with Bader charges (24 atoms, 96 k-points): 9 s on 16 vCPUs (AMD EPYC)."]}}